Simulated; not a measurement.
{"formula": "Ce2NiGa10", "space_group": "I4/mmm", "property": "magnetic ground state among collinear orders", "method": {"name": "r²SCAN", "program": "dft", "known_error": "On compounds of Ce, Yb and the actinides in our tests, it told rightly whether a magnet has a net moment or is an antiferromagnet in 29 of 41, and gave moments to 30 of 43 that have no magnetic order."}, "notes": ["The moments are spins alone, and a site's is that within a sphere whose radius is about 0.4 of its atom's shortest bond.", "r²SCAN leaves the 4f electron of trivalent Ce at the Fermi level, which can make an insulator a metal. A partly filled 4f shell has several states in r²SCAN, and a calculation can end in one that is up to 0.1 eV per atom above the lowest.", "r²SCAN can give a metal moments that are too large, or that the real one lacks, and can choose the wrong order.", "The moment on Ce is the spin alone, without the orbital moment, which opposes the spin and is usually larger."], "caution": "Some of these results are doubtful; see the notes after them.", "structure": {"cell": {"a": 4.317, "c": 25.992}, "sites": [["Ce", "4e", 0, 0, 0.1423], ["Ni", "2a", 0, 0, 0], ["Ga", "4d", 0, 0.5, 0.25], ["Ga", "4e", 0, 0, 0.3035], ["Ga", "4e", 0, 0, 0.3963], ["Ga", "8g", 0, 0.5, 0.0487]], "relaxed_in": "r²SCAN", "starting_structure": "a calculated one from the Materials Project"}, "values": {"magnetic_order": "antiferromagnetic", "kind_of_order_is_decided_in_this_method": false, "net_moment_μB_per_formula_unit": 0.0, "site_moments_μB": {"Ce": [1.01, -1.01]}, "list_of_orders_from_another_structure_or_filling": [{"order": "spins opposed in half of the Ce–Ce pairs at 4.31 Å, half at 6.37 Å and none at 7.41 Å", "energy_meV_per_magnetic_atom": -129}, {"order": "spins opposed in half of the Ce–Ce pairs at 4.31 Å, half at 6.37 Å and all at 7.41 Å", "energy_meV_per_magnetic_atom": -128}, {"order": "spins opposed in all of the Ce–Ce pairs at 4.31 Å, half at 6.37 Å and all at 7.41 Å", "energy_meV_per_magnetic_atom": -48}, {"order": "spins opposed in all of the Ce–Ce pairs at 4.31 Å, half at 6.37 Å and none at 7.41 Å", "energy_meV_per_magnetic_atom": -45}, {"order": "parallel spins", "energy_meV_per_magnetic_atom": 0}, {"order": "the ground state's order (spins opposed in none of the Ce–Ce pairs at 4.31 Å, all at 6.37 Å and all at 7.41 Å)", "energy_meV_per_magnetic_atom": 2.4}]}, "ground_state": {"method": "r²SCAN", "program": "dft", "energy_above_hull_meV_per_atom": 0}, "notes_on_the_results": {"notes": ["By their coarse meshes of k-points, the list's energies can be several meV off.", "The magnetic order is undecided, since the lowest states are too close to rank with confidence. One of them has a net moment of 2.0 μB per formula unit, and the values are for another. Spins are parallel out to 6.11 Å, and opposed in all of the Ce–Ce pairs at 6.38 Å and in all at 7.40 Å. The spins form alternating (001) layers, 5.6 to 7.4 Å apart.", "This is the lowest state found from nine collinear starts. The list's distances and energies, per Ce, are from rougher runs with fewer k-points, on the structure to which parallel spins first relaxed. With the two compared states relaxed and with the full k-points, this state lies 0.1 meV per Ce below parallel spins. The order that is lowest in the list ends 2.5 meV per Ce above this one. The list leaves out further states, from +0.6 up.", "Parallel spins gain 134 meV per Ce by a distortion that changes the crystal's symmetry, to which an opposed order led, and the comparison allows for that. Much of that gain may come from another filling of the f orbitals, and not from the atoms' moves.", "A distortion to a lower symmetry strains the crystal by up to 0.5% and shifts atoms by up to 0.02 Å, which is averaged out in the structure that is given.", "The list is from before parallel spins gained 134 meV per Ce, so its differences hold much of that gain, and aren't couplings of the spins."]}}